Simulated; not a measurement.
{"formula": "BaCu6Ge2", "space_group": "P4/mmm", "property": "relaxed structure and formation energy", "method": {"name": "r²SCAN", "program": "dft", "known_error": "On alloys and other crystals with few anions or none in our tests, it missed measured formation enthalpies by 0.05 eV per atom and volumes by 1.5% on average. Its competing phases and elements may have used any of our builds. Put on one zero, their energies agreed within 0.13 meV per atom in nine of ten, but about one magnetic run in fifty ended in another state."}, "notes": ["The hull is built from a list of measured and predicted phases of these elements, in the same method. Most of those were relaxed by a learned potential and then loosely by DFT, which in a few left the potential's cell as it was.", "In our tests the cohesive energies of 22 transition metals missed by 0.4 eV per atom on average, and a compound carries its elements' errors in proportion.", "The states at the Fermi level are averaged over about 0.1 eV.", "A label such as Cu1 counts that element's sites, in the structure's order.", "The formation energy is relative to bcc Ba, fcc Cu and diamond Ge.", "Our list of phases has no other structure of this formula, so none was compared."], "structure": {"cell": {"a": 4.147, "c": 8.926}, "sites": [["Ba", "1a", 0, 0, 0], ["Cu", "1b", 0, 0, 0.5], ["Cu", "1d", 0.5, 0.5, 0.5], ["Cu", "4i", 0, 0.5, 0.3454], ["Ge", "2h", 0.5, 0.5, 0.2086]], "relaxed_in": "r²SCAN", "before_relaxation": {"source": "a calculated one from the Alexandria database", "space_group": "P4/mmm", "cell": {"a": 4.363, "c": 8.011}, "sites": [["Ba", "1a", 0, 0, 0], ["Cu", "1b", 0, 0, 0.5], ["Cu", "1d", 0.5, 0.5, 0.5], ["Cu", "4i", 0, 0.5, 0.3344], ["Ge", "2h", 0.5, 0.5, 0.1841]]}}, "values": {"formation_energy_eV_per_atom": -0.142, "energy_above_hull_meV_per_atom": 68, "cohesive_energy_eV_per_atom": 3.83, "band_gap_eV": 0.0, "states_at_fermi_level_per_eV_per_atom": 0.38, "unenhanced_sommerfeld_coefficient_mJ_per_K2_per_mol_of_atoms": 0.89, "density_g_per_cm3": 7.18, "volume_Å3_per_atom": 17.06, "magnetic_order": "none", "dimensions_of_bonding": 3, "is_polar": false, "nearest_neighbours_Å": {"Cu–Ge": 2.41, "Cu–Cu": 2.49, "Ba–Ge": 3.47}, "neighbours": {"Ba": "8 Ge at 3.47 Å, 8 Cu at 3.72 Å and 4 Ba at 4.15 Å", "Cu1": "12 Cu (8 at 2.49 and 4 at 2.93 Å)", "Cu2": "12 Cu (8 at 2.49 and 4 at 2.93 Å) and 2 Ge at 2.60 Å", "Cu3": "2 Ge at 2.41 Å, 9 Cu (4 at 2.49, 1 at 2.76 and 4 at 2.93 Å) and 2 Ba at 3.72 Å", "Ge": "5 Cu (4 at 2.41 and 1 at 2.60 Å) and 4 Ba at 3.47 Å"}, "shortest_distances_of_other_pairs_Å": {"Ge–Ge": 3.72}, "lowest_mixture_of_other_formulas": [{"formula": "Cu", "share_of_atoms": 0.667}, {"formula": "BaGe2", "space_group": "Pnma", "share_of_atoms": 0.333, "formation_energy_eV_per_atom": -0.631, "structure_is_from": "the Materials Project"}], "energy_above_that_mixture_meV_per_atom": 68}, "notes_on_the_results": {"notes": ["DFT reaches this structure both by itself and after a learned potential has taken the relaxation's first steps. No distortion of lower symmetry was looked for, except any that an order of spins or orbitals brings, so the crystal may be unstable against one.", "No lower state came from starting with parallel spins."]}, "run_times": {"relaxation_and_ground_state": ["The learned potential PET-MAD, first guess at the structure, which DFT may not use (9 atoms): 15 s on 4 vCPUs (AMD EPYC).", "r²SCAN single point, 6 runs (9 atoms): from 10 s (64 k-points, spin-polarised) to 20 s (576 k-points) on 4 vCPUs (AMD EPYC), summing to 84 s.", "r²SCAN relaxation, 3 runs (9 atoms): from 11 s (100 k-points, 2 steps) to 24 s (294 k-points, 6 steps) on 4 vCPUs (AMD EPYC), summing to 55 s.", "r²SCAN relaxation (9 atoms, 576 k-points, 5 steps): 15 s on 16 vCPUs (AMD EPYC).", "r²SCAN single point with band energies (9 atoms, 294 k-points, bands at 148 k-points): 12 s on 16 vCPUs (AMD EPYC).", "Together these used 17 vCPU-minutes."]}}